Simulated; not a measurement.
{"formula": "Ca8P5Se", "space_group": "I-4", "property": "plasma frequency and Fermi velocity", "method": {"name": "r²SCAN", "program": "The DFT code and BoltzTraP2 26.3.1", "known_error": "In our tests on 28 metals, its plasma frequencies missed the measured ones by 13% in the median and were mostly too high, most of all in the magnets Fe and FeSn, at 1.7 and 2.6 times the measured."}, "notes": ["BoltzTraP2 interpolated the bands from 105 irreducible k-points. The sums over the Fermi surface are at 300 K, without spin–orbit coupling. The plasma frequency is Drude's, unscreened. All electrons are taken to have one mean free path λ, which isn't calculated. Correlations that make electrons heavier are left out."], "structure": {"cell": {"a": 8.742, "c": 8.737}, "sites": [["Ca", "8g", 0.0693, 0.1763, 0.3065], ["Ca", "8g", 0.0701, 0.3162, 0.9383], ["P", "2a", 0, 0, 0], ["P", "8g", 0.1279, 0.2504, 0.6223], ["Se", "2c", 0, 0.5, 0.25]], "relaxed_in": "r²SCAN", "starting_structure": "a calculated one from the Alexandria database"}, "values": {"plasma_frequency_eV": 1.64, "rms_fermi_velocity_1e5_m_per_s": 2.27, "resistivity_times_mean_free_path_1e-16_ohm_m2": 45.1}, "ground_state": {"method": "r²SCAN", "program": "dft", "energy_above_hull_meV_per_atom": 32, "magnetic_order": "none"}, "notes_on_the_results": {"notes": ["On their own k-mesh, these sums have 0.48 states per eV and atom at the Fermi level.", "The resistivity times λ is 44.8 × 10⁻¹⁶ Ω m² in the ab plane and 45.7 along c, with a harmonic mean of 45.1.", "The remaining notes are on the crystal's structure and ground state.", "The ground state's Fermi level lies about 0.4 eV below a gap of about 2.1 eV, with 1 hole between them for every 14 atoms."]}, "run_times": {"this_property": ["r²SCAN single point with band energies, 3 runs (14 atoms, 192 k-points): from 13 s (bands at 36 k-points) to 49 s (bands at 320 k-points) on 16 vCPUs (AMD EPYC), summing to 79 s.", "BoltzTraP2, band interpolation and Boltzmann transport, 2 runs (14 atoms, 5 bands): 3 s (36 irreducible k-points) and 3 s (105 irreducible k-points) on 4 vCPUs (AMD EPYC).", "Together these used 21 vCPU-minutes."]}}